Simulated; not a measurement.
{"formula": "C14H10N2O", "space_group": "P2_1", "property": "Bader charges", "method": {"name": "r²SCAN+rVV10, with Bader's analysis of the density", "program": "our DFT code", "known_error": "In our tests on over 100 crystals, our DFT code's and VASP's mean charges of an element differed by 0.01 e in the median, and by about 0.3 e at most, in perchlorates, where our DFT code's match a calculation with all the electrons."}, "notes": ["Sites are numbered by element in the order of the structure's list, and are given only where an element's atoms differ by 0.05 e or more.", "A Bader charge is not an oxidation state: in a salt it's usually smaller, and in an alloy it also counts how the atoms share the space.", "Our own script averages the atoms' charges, and gives any maximum of the density on a bond between two like atoms of a non-metal or metalloid to those atoms.", "The remaining notes are on the crystal's structure and ground state.", "In a crystal of molecules, the gap in r²SCAN+rVV10 was typically 35 to 45% narrower than by G₀W₀ in our tests."], "structure": {"cell": {"a": 4.566, "b": 15.547, "c": 7.613, "beta": 92.39}, "sites": [["C", "2a", 0.0255, 0, 0.1648], ["C", "2a", 0.0467, 0.7127, 0.3074], ["C", "2a", 0.1178, 0.0392, 0.3259], ["C", "2a", 0.1574, 0.0247, 0.0089], ["C", "2a", 0.134, 0.7438, 0.146], ["C", "2a", 0.1653, 0.7479, 0.4612], ["C", "2a", 0.1937, 0.434, 0.8427], ["C", "2a", 0.3326, 0.1034, 0.3257], ["C", "2a", 0.371, 0.0875, 0.0105], ["C", "2a", 0.3425, 0.8082, 0.1367], ["C", "2a", 0.3763, 0.8129, 0.4532], ["C", "2a", 0.4545, 0.1273, 0.1697], ["C", "2a", 0.4911, 0.3467, 0.3897], ["C", "2a", 0.4708, 0.8438, 0.2906], ["H", "2a", 0.1124, 0.1613, 0.6875], ["H", "2a", 0.0875, 0.9932, 0.8869], ["H", "2a", 0.0341, 0.7174, 0.0259], ["H", "2a", 0.1436, 0.4703, 0.5498], ["H", "2a", 0.0963, 0.7256, 0.5878], ["H", "2a", 0.2466, 0.407, 0.9725], ["H", "2a", 0.4052, 0.1321, 0.4496], ["H", "2a", 0.4036, 0.8317, 0.0093], ["H", "2a", 0.4757, 0.1054, 0.8907], ["H", "2a", 0.379, 0.6771, 0.8284], ["O", "2a", -0.0064, 0.5162, 0.5217], ["N", "2a", 0.3179, 0.4081, 0.702], ["N", "2a", 0.3781, 0.3722, 0.261]], "relaxed_in": "r²SCAN+rVV10", "starting_structure": "a measured one from the Crystallography Open Database"}, "values": {"mean_charges_e": {"C": 0.18, "H": 0.13, "O": -1.21, "N": -1.31}, "charges_of_unlike_sites_e": {"C1": 0.0, "C2": -0.01, "C3": 0.61, "C4": -0.04, "C5": -0.03, "C6": -0.01, "C7": 0.66, "C8": -0.02, "C9": -0.02, "C10": -0.03, "C11": 0.09, "C12": -0.04, "C13": 0.94, "C14": 0.47, "H1": 0.07, "H2": 0.08, "H3": 0.07, "H4": 0.63, "H5": 0.07, "H6": 0.12, "H7": 0.06, "H8": 0.09, "H9": 0.05, "H10": 0.04}, "mean_basin_volumes_Å3": {"C": 10.2, "H": 6.1, "O": 18.4, "N": 19.0}}, "ground_state": {"method": "r²SCAN+rVV10", "program": "our DFT code", "energy_above_hull_meV_per_atom": 236, "magnetic_order": "none"}, "notes_on_the_results": {"notes": ["The basins leave out 4% of the cell, where the density is under 0.001 electrons per bohr³.", "The remaining notes are on the crystal's structure and ground state.", "Its volume ends 9% smaller than in the measured structure from which it began. The calculation leaves out thermal and zero-point expansion."]}, "run_times": {"this_property": ["Our DFT code, r²SCAN+rVV10 single point with Bader charges (54 atoms, 80 k-points): 39 s on 16 vCPUs (Intel Xeon)."]}}